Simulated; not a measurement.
{"formula": "ZrSi2O6", "space_group": "C2/c", "property": "point defect", "of": {"defect": "N on O's site", "site": ["O", "8f", 0.1228, 0.0643, 0.6418]}, "method": {"name": "HSE06 supercell at one k-point, with the atoms held where r²SCAN left them after a search in PBEsol, and corrected for its size", "program": "VASP 6.6.1, with our DFT code for the band gap and the permittivities, and pydefect 0.10.1 for the correction"}, "notes": ["Each charge's spin was chosen at a k-point that splits degenerate levels, and in PBEsol unless another came close there, so a higher one may be the true one. Only the nearest neighbours are listed, so longer bonds may be left out.", "The remaining notes are on the crystal's structure and ground state.", "The gap in r²SCAN is typically 20 to 30% too narrow, by our tests."], "caution": "Some of these results are doubtful; see the notes after them.", "structure": {"cell": {"a": 9.901, "b": 9.202, "c": 5.373, "beta": 109.2}, "sites": [["Zr", "4e", 0, 0.1175, 0.25], ["Si", "8f", 0.2011, 0.4208, 0.2432], ["O", "8f", 0.1228, 0.0643, 0.6418], ["O", "8f", 0.1447, 0.2553, 0.2124], ["O", "8f", 0.1442, 0.4998, 0.9595]], "relaxed_in": "r²SCAN", "starting_structure": "a calculated one from the Alexandria database"}, "values": {"host_band_gap_eV": 6.79, "stable_charges": [1, 0, -1], "transition_levels": [{"charges": "+1/0", "above_valence_band_eV": 1.03, "below_conduction_band_eV": 5.76}, {"charges": "0/-1", "above_valence_band_eV": 2.6, "below_conduction_band_eV": 4.18}]}, "ground_state": {"method": "r²SCAN", "program": "our DFT code", "energy_above_hull_meV_per_atom": 58, "magnetic_order": "none"}, "notes_on_the_results": {"notes": ["Charges from +1 to −1 were calculated, in a supercell of 72 atoms whose images lie 9.9 Å apart. There, at one mean-value k-point, away from Γ, VASP relaxed 13 defect structures with PBEsol, and then, with r²SCAN, the best at each charge that the defect held. A relaxation stops, often at its first step in the second functional, once it is predicted to gain under 4 meV more in the first or 8 meV in the second, and that gain is counted. One that runs out of steps may have up to 50 meV left. The size correction (after Kumagai and Oba) uses a static permittivity of 6.6 to 8.1 by axis. Of three sites it is on the one that is lowest at a charge of −1, by 0.60 and 0.70 eV in PBEsol. Its other charges were started only there, and on another site its levels may differ.", "VASP then ran HSE06 on three of the defect's structures and on the perfect cell, with the atoms held. Those are the states that were stable in r²SCAN or might become so, and the hybrid hasn't tested any other charge. The valence-band top is the perfect cell's highest level, moved by r²SCAN's step from its k-point to the true top, and the gap of 6.8 eV is HSE06's by our DFT code.", "As the Fermi level rises through the gap, the defect's charge goes from +1 to 0, then −1. (+1/0) lies 1.03 eV above the valence-band top and 5.76 eV below the conduction-band bottom. (0/−1) lies 2.60 eV above the valence-band top and 4.18 eV below the conduction-band bottom.", "Counting from the valence-band top, the study from r²SCAN's energies, in the same gap, has (+1/0) at 1.12 eV; (0/−1) at 2.65 eV.", "At a charge of −1, it has 1 Si at 1.67 Å and 2 Zr at 2.03 to 2.12 Å, where O had 1 Si at 1.65 Å and 2 Zr at 2.11 to 2.25 Å. At a charge of 0, with one unpaired electron and 81% of the atoms' spin on one N, it has 1 Si at 1.72 Å and 2 Zr at 2.16 to 2.26 Å, where O had 1 Si at 1.65 Å and 2 Zr at 2.11 to 2.25 Å. At a charge of +1, with two unpaired electrons and 80% of the atoms' spin on one N, it has 1 Si at 1.78 Å and 2 Zr at 2.33 to 2.57 Å, where O had 1 Si at 1.65 Å and 2 Zr at 2.11 to 2.25 Å.", "HSE06 often makes so wide a gap too narrow, by a few tenths of an eV or, in the widest, by over 2 eV, so levels may lie further from one edge or both than is given, and one just inside the true gap may be missed."], "on_the_method": {"known_error": "Only two deep acceptors' levels were checked, which were 0.06 and 0.13 eV deeper than measured."}}, "run_times": {"this_property": ["Our DFT code, r²SCAN single point (18 atoms, 45 k-points): 8 s on 4 vCPUs (Intel Xeon 6975P-C).", "Our DFT code, HSE06 single point with band energies (18 atoms, 24 k-points, bands at 3 k-points): 52 s on 16 vCPUs (Intel Xeon).", "Our DFT code, r²SCAN single point with band energies (18 atoms, 90 k-points, bands at 4 k-points): 53 s on 4 vCPUs (AMD EPYC 7R43).", "Our DFT code, r²SCAN DFPT Γ-point phonons, permittivity and Born charges with their ground state (18 atoms, 45 k-points, further k-points of its own for the field's response): 26 s on 16 vCPUs (AMD EPYC).", "pydefect, finite-size charge corrections, 14 runs: 2 to 4 s each on 4 vCPUs, summing to 38 s.", "Its runs, timed or not, include those on the perfect crystal, and the semilocal search for the defect's structures."]}}